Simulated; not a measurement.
{"formula": "NbPt9In2", "space_group": "P4/mmm", "property": "plasma frequency and Fermi velocity", "method": {"name": "r²SCAN", "program": "The DFT code and BoltzTraP2 26.3.1", "known_error": "In our tests on 28 metals, its plasma frequencies missed the measured ones by 13% in the median and were mostly too high, most of all in the magnets Fe and FeSn, at 1.7 and 2.6 times the measured."}, "notes": ["BoltzTraP2 interpolated the bands from 270 irreducible k-points. The sums over the Fermi surface are at 300 K, without spin–orbit coupling. The plasma frequency is Drude's, unscreened. All electrons are taken to have one mean free path λ, which isn't calculated. Correlations that make electrons heavier are left out."], "structure": {"cell": {"a": 4.003, "c": 11.98}, "sites": [["Nb", "1a", 0, 0, 0], ["Pt", "1c", 0.5, 0.5, 0], ["Pt", "2e", 0, 0.5, 0.5], ["Pt", "2h", 0.5, 0.5, 0.3299], ["Pt", "4i", 0, 0.5, 0.1586], ["In", "2g", 0, 0, 0.3348]], "relaxed_in": "r²SCAN", "starting_structure": "a calculated one from the Alexandria database"}, "values": {"plasma_frequency_eV": 2.68, "rms_fermi_velocity_1e5_m_per_s": 3.4, "resistivity_times_mean_free_path_1e-16_ohm_m2": 25.4, "lowest_plasma_frequency_eV": 2.54, "highest_plasma_frequency_eV": 2.74, "resistivity_times_mean_free_path_along_best_axis_1e-16_ohm_m2": 24.2, "resistivity_times_mean_free_path_along_worst_axis_1e-16_ohm_m2": 28.2}, "ground_state": {"method": "r²SCAN", "program": "dft", "energy_above_hull_meV_per_atom": 0, "magnetic_order": "none"}, "notes_on_the_results": {"notes": ["The plasma frequency is 2.74 eV in the ab plane and 2.54 along c, with a root mean square of 2.68. On their own k-mesh, these sums have 0.38 states per eV and atom at the Fermi level.", "The resistivity times λ is 24.2 × 10⁻¹⁶ Ω m² in the ab plane and 28.2 along c, with a harmonic mean of 25.4."]}, "run_times": {"this_property": ["r²SCAN single point with band energies (12 atoms, 256 k-points, bands at 50 k-points): 46 s on 4 vCPUs (Intel Xeon).", "r²SCAN single point with band energies, 4 runs (12 atoms, 256 k-points): from 18 s (bands at 115 k-points) to 49 s (bands at 320 k-points) on 16 vCPUs (Intel Xeon), summing to 2.4 min.", "BoltzTraP2, band interpolation and Boltzmann transport, 3 runs (12 atoms, 9 bands): from 3 s (50 irreducible k-points) to 4 s (270 irreducible k-points) on 4 vCPUs (Intel Xeon), summing to 11 s.", "Together these used 42 vCPU-minutes."]}}